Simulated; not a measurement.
{"formula": "PtSeO3", "space_group": "P2_1/m", "property": "effective masses", "method": {"name": "r²SCAN+rVV10 without spin–orbit coupling or phonons, as the bare bands' conductivity masses, averaged over each edge's carriers at 300 K", "program": "The DFT code and BoltzTraP2 26.3.1", "known_error": "We have no test on the edges of a gap that may lie between d levels, whose masses depend strongly on the functional."}, "notes": ["The layers lie in the ab plane.", "A carrier's mass is the harmonic mean over directions.", "The distance to the next band is the least at one k-point, among the states within 0.1 eV of the edge.", "Spin–orbit coupling on its heavy atoms can change the masses markedly.", "Coordinates of k are in the reciprocal axes of the conventional cell.", "The remaining notes are on the crystal's structure and ground state.", "In our tests on compounds of Rh, Ir, Pd, Pt or Au with oxygen or a halogen, the gap in r²SCAN+rVV10 was typically 30 to 50% narrower than HSE06's, which may itself be too wide."], "caution": "Some of these results are doubtful; see the notes after them.", "values": {"electron_mass_mₑ": 1.9, "electron_masses_by_direction_mₑ": {"at 17° from a": 1.0, "along b": 2.5, "at 17° from the normal to the ab plane": 4.7}, "electron_mass_within_layers_mₑ": 1.5, "electron_density_of_states_mass_mₑ": 5.0, "effective_density_of_conduction_states_at_300_K_per_cm3": 2.8e+20, "conduction_bottom_at": "near k = (0.05, 0.26, −0.12)", "distance_to_the_next_conduction_band_eV": 0.0, "hole_mass_mₑ": 2.2, "hole_masses_by_direction_mₑ": {"at 9° from the normal to the bc plane": 1.8, "along b": 1.9, "at 9° from c": 3.2}, "hole_mass_within_layers_mₑ": 1.9, "hole_density_of_states_mass_mₑ": 2.1, "effective_density_of_valence_states_at_300_K_per_cm3": 7.6e+19, "valence_top_at": "zone-boundary point k = (0, 0, 0.5)", "distance_to_the_next_valence_band_eV": 0.24}, "structure": {"cell": {"a": 4.091, "b": 6.773, "c": 5.256, "beta": 88.07}, "sites": [["Pt", "2a", 0, 0, 0], ["Se", "2e", 0.4951, 0.25, 0.6421], ["O", "2e", 0.2632, 0.25, 0.9481], ["O", "4f", 0.2672, 0.551, 0.3053]], "relaxed_in": "r²SCAN+rVV10", "starting_structure": "a calculated one from the Alexandria database"}, "ground_state": {"method": "r²SCAN+rVV10", "program": "dft", "energy_above_hull_meV_per_atom": 79, "magnetic_order": "none"}, "notes_on_the_results": {"notes": ["With spin–orbit coupling the conduction bottom is at Γ, so the electrons' masses may differ from these."]}, "run_times": {"this_property": ["r²SCAN+rVV10 single point with band energies, 5 runs (10 atoms, 72 k-points): from 8 s (bands at 279 k-points) to 12 s (bands at 116 k-points) on 16 vCPUs (AMD EPYC), summing to 48 s.", "r²SCAN+rVV10 single point with band energies (10 atoms, 72 k-points, bands at 1 k-point): 7 s on 4 vCPUs (AMD EPYC).", "BoltzTraP2, band interpolation and Boltzmann transport (10 atoms, 4 bands, 618 irreducible k-points): 6 s on 4 vCPUs (AMD EPYC).", "Together these used 14 vCPU-minutes."]}}